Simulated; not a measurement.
{"formula": "Y6GaSb2", "space_group": "P-62m", "property": "relaxed structure and formation energy", "method": {"name": "r²SCAN+rVV10", "program": "dft", "known_error": "On compounds with a large volume per atom in our tests, it missed measured formation enthalpies by 0.06 eV per atom and volumes by 1.7% on average. Its competing phases and elements may have used any of our builds. Put on one zero, their energies agreed within 0.13 meV per atom in nine of ten, but about one magnetic run in fifty ended in another state."}, "notes": ["A learned potential took the relaxation's first steps, and DFT finished it. No distortion of lower symmetry was looked for, except any that an order of spins or orbitals brings, so the crystal may be unstable against one.", "The values with spin–orbit coupling rest on a further run, with no atom moved and the spins started along c. All the others leave it out.", "The hull is built from a list of measured and predicted phases of these elements, in the same method. Most of those were relaxed by a learned potential and then loosely by DFT, which in a few left the potential's cell as it was.", "In our tests the cohesive energies of 22 transition metals missed by 0.4 eV per atom on average, and a compound carries its elements' errors in proportion.", "The states at the Fermi level are averaged over about 0.1 eV.", "A label such as Y1 counts that element's sites, in the structure's order.", "Our list of phases has no other structure of this formula, so none was compared.", "r²SCAN+rVV10 can give a metal moments that are too large, or that the real one lacks, and can choose the wrong order."], "values": {"formation_energy_eV_per_atom": -0.867, "energy_above_hull_meV_per_atom": 0, "cohesive_energy_eV_per_atom": 4.72, "band_gap_eV": 0.0, "states_at_fermi_level_per_eV_per_atom": 0.76, "unenhanced_sommerfeld_coefficient_mJ_per_K2_per_mol_of_atoms": 1.78, "density_g_per_cm3": 5.65, "volume_Å3_per_atom": 27.66, "magnetic_order": "ferromagnetic", "kind_of_order_is_decided_in_this_method": true, "net_moment_μB_per_formula_unit": 5.93, "formation_energy_with_spin_orbit_eV_per_atom": -0.867, "band_gap_with_spin_orbit_eV": 0.0, "states_at_fermi_level_with_spin_orbit_per_eV_per_atom": 0.75, "dimensions_of_bonding": 3, "is_polar": false, "nearest_neighbours_Å": {"Y–Ga": 2.94, "Y–Sb": 3.14}, "neighbours": {"Y1": "4 Sb at 3.28 Å, 1 Ga at 3.32 Å and 6 Y (2 at 3.57 and 4 at 3.62 Å)", "Y2": "2 Ga at 2.94 Å, 2 Sb at 3.14 Å and 8 Y (2 at 3.43, 2 at 3.57 and 4 at 3.62 Å)", "Ga": "9 Y (6 at 2.94 and 3 at 3.32 Å) [tricapped trigonal prism]", "Sb": "9 Y (3 at 3.14 and 6 at 3.28 Å)"}, "lowest_mixture_of_other_formulas": [{"formula": "Y5GaSb2", "space_group": "Pnma", "share_of_atoms": 0.889, "formation_energy_eV_per_atom": -0.97, "structure_is_by_analogy": true}, {"formula": "Y", "share_of_atoms": 0.111}], "energy_above_that_mixture_meV_per_atom": -5}, "structure": {"cell": {"a": 8.138, "c": 4.34}, "sites": [["Y", "3f", 0.408, 0, 0], ["Y", "3g", 0.7565, 0, 0.5], ["Ga", "1a", 0, 0, 0], ["Sb", "2d", "1/3", "2/3", 0.5]], "relaxed_in": "r²SCAN+rVV10", "before_relaxation": {"source": "a calculated one from the Alexandria database", "space_group": "P-62m", "cell": {"a": 8.247, "c": 4.288}, "sites": [["Y", "3f", 0.4052, 0, 0], ["Y", "3g", 0.754, 0, 0.5], ["Ga", "1a", 0, 0, 0], ["Sb", "2d", "1/3", "2/3", 0.5]]}}, "notes_on_the_results": {"notes": ["The formation energy is relative to hcp Y (ferromagnetic in r²SCAN+rVV10, unlike the real metal; the moments lower that metal by about 40 meV per Y atom), α-Ga and rhombohedral Sb."]}, "run_times": {"relaxation_and_ground_state": ["The learned potential PET-MAD, first guess at the structure, which DFT may not use (9 atoms): 13 s on 4 vCPUs (Intel Xeon).", "r²SCAN+rVV10 single point, 4 runs (9 atoms): from 13 s (225 k-points, light settings) to 25 s (225 k-points, spin-polarised, light settings) on 4 vCPUs (AMD EPYC), summing to 79 s.", "r²SCAN+rVV10 single point, 12 runs (spin-polarised): from 12 s (9 atoms, 324 k-points, light settings) to 2.4 min (18 atoms, 162 k-points, light settings) on 16 vCPUs (AMD EPYC), summing to 11 min.", "r²SCAN+rVV10 relaxation, 3 runs (spin-polarised): from 22 s (9 atoms, 225 k-points, 6 steps) to 95 s (18 atoms, 84 k-points, 5 steps) on 16 vCPUs (AMD EPYC), summing to 3.3 min.", "r²SCAN+rVV10 single point (9 atoms, 225 k-points, spin-polarised, light settings): 2.0 min on 4 vCPUs (AMD EPYC).", "r²SCAN+rVV10 single point with band energies (9 atoms, 432 k-points, bands at 98 k-points, spin-polarised): 31 s on 16 vCPUs (AMD EPYC).", "r²SCAN+rVV10 single point with density of states (9 atoms, 112 k-points, 896-point k-mesh for the density of states, spin-polarised): 17 s on 16 vCPUs (AMD EPYC).", "r²SCAN+rVV10+SOC single point with density of states (9 atoms, 112 k-points, 896-point k-mesh for the density of states): 40 s on 16 vCPUs (AMD EPYC).", "Together these used 4.3 vCPU-hours."]}}